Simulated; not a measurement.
{"formula": "YAlO3", "space_group": "Pmc2_1", "property": "band gap", "method": {"name": "HSE06, without phonons or spin–orbit coupling, but for the values that name the coupling", "program": "dft"}, "notes": ["Coordinates of k are in the reciprocal axes of the conventional cell."], "caution": "The crystal's structure or ground state is in some doubt; see the notes after the results.", "structure": {"cell": {"a": 3.47, "b": 5.696, "c": 5.535}, "sites": [["Y", "2a", 0, 0.1615, 0], ["Al", "2b", 0.5, 0.3126, 0.4565], ["O", "2a", 0, 0.2378, 0.4056], ["O", "2b", 0.5, 0.0852, 0.7089], ["O", "2b", 0.5, 0.4131, 0.1129]], "relaxed_in": "r²SCAN", "starting_structure": "a calculated one from the Alexandria database"}, "values": {"band_gap_eV": 6.08, "gap_type": "indirect, but nearly direct", "valence_top_at": "Γ", "conduction_bottom_at": "zone-boundary point k = (0, 0.5, 0)", "least_direct_gap_eV": 6.1, "least_direct_gap_at": "Γ", "band_gap_with_spin_orbit_eV": 6.08}, "ground_state": {"method": "r²SCAN", "program": "dft", "energy_above_hull_meV_per_atom": 79, "band_gap_eV": 4.99, "magnetic_order": "none"}, "notes_on_the_results": {"notes": ["Spin–orbit coupling doesn't change the gap in r²SCAN on this structure, and so is taken not to change HSE06's.", "The remaining notes are on the crystal's structure and ground state.", "The crystal lies 79 meV per atom above another structure of this formula, one from the Materials Project in space group Pnma."], "on_the_method": {"known_error": "In our tests on 19 crystals other than halides to which it gave over 6 eV, HSE06 missed the measured gap, mostly an edge of absorption, by 0.65 eV on average, and was usually too narrow."}}, "run_times": {"this_property": ["HSE06 single point with band energies (10 atoms, 54 k-points, bands at 4 k-points): 8 s on 16 vCPUs (AMD EPYC).", "r²SCAN+SOC single point with band energies (10 atoms, 90 k-points, with a search for the band edges over many further k-points): 13 s on 16 vCPUs (AMD EPYC).", "Together these used 5.6 vCPU-minutes.", "Of these, the runs added for a study of the band edges with spin–orbit coupling (methods run: r²SCAN+SOC) used 3.5 vCPU-minutes.", "A calculation may also rest on runs that weren't added for it."]}}